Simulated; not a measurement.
{"title": "SiH₄(g) → SiH₃* + H*, at the two atoms of one dimer (bare Si and bare Si) on Si(001)-2×1, with one Ga atom just under the site", "sort": "dissociative adsorption", "process": "epitaxy on Si from the vapour, or its doping, pretreatment or contamination", "equation": "SiH₄(g) → SiH₃* + H*", "surface": "Si(001)-2×1, with one Ga atom just under the site: rows of dimers, eight to a cell. It is clean. The site is the two atoms of one dimer (Si and Si), which are bare. In the equation, * marks a group on the surface.", "molecules": ["silane"], "series": [{"series": "dissociative adsorption, as a guest atom changes (reaction: SiH₄(g) → SiH₃* + H*; crystal: Si; face: (001)-2×1; cover of the other sites: none; at the two atoms of one dimer (bare Si and bare Si))", "what_changes": "a guest atom", "here": "with one Ga atom just under the site"}, {"series": "dissociative adsorption, as the reaction changes (crystal: Si; face: (001)-2×1; cover of the other sites: none; a guest atom: with one Ga atom just under the site; at the two atoms of one dimer (bare Si and bare Si))", "what_changes": "the reaction", "here": "SiH₄(g) → SiH₃* + H*"}], "method": {"slab": "The slab has 7 atomic layers, and was built at the bulk's r²SCAN+rVV10 lattice constants. Its lowest two layers are held, as is the underside's ending of H. The top's reconstruction and cover were chosen, and weren't tested against others. For this record DFT relaxed all but the 64 held atoms of the slab's 144 (GaSi₁₁₁H₃₂), in a periodic cell of 15.37 by 15.37 Å at 90° (2.36 nm²) that is 25 Å high.", "dft": "Plane-wave PAW DFT in our DFT code, with a cutoff of 510 eV (around which the plane waves fade out), the single k-point (0.25, 0.25), Gaussian smearing of 0.02 eV and a dipole correction. Each gas is one molecule in a box, at the same cutoff. Structures were converged on r²SCAN+rVV10's own forces, to 0.03 eV/Å unless a doubt says otherwise, by our optimiser, in which a learned potential only chooses the next point. Each energy is then a single point with a search for lower electronic states, magnetic ones included. The values in HSE06-D3(BJ), rev-vdW-DF2 and RPBE are such single points on r²SCAN+rVV10's structures, and not those methods' own minima or saddles. RPBE has no dispersion term, so can put a state that dispersion binds, as it does a large adsorbed molecule, far too high.", "search": "Paths were searched with the potential PET-MAD (PET-MAD-S 1.6, learned from r²SCAN without spin), with D3(BJ) added. From 2 choices of reacting atoms it relaxed 204 poses with the bonds half made, tried to climb from 20 of them to saddles, and drove the bonds from 20 other starts, and found 17 paths, repeats included. Some of those tries were on this slab with its other bare atoms of group IV capped by H, since the potential can let them catch the fragments. A saddle from there was only a first guess on the bare slab. One of the lowest paths was then tried in DFT. Each saddle has a negative curvature in DFT, and was followed down on both sides. A lower path, or another reaction altogether, may exist. Any barrier between the gas and the path's start wasn't searched for in DFT.", "zero_point_terms": "They are harmonic, from the vibrations of 11 atoms at and around the reacting bonds, with all the others held. Each is for r²SCAN+rVV10's own states, and needn't suit a method whose value is between others.", "warnings": "The optimiser's points go through the program's interface for dynamics, which can warn of a trajectory's energy whenever the search jumps to an unrelated structure. A real change of electronic state at a given structure shows against its single point, and is then listed as a doubt."}, "known_errors": ["This sort of step missed our check against measurements. Against 3 measured activation energies of hydrides' and HCl's sticking on Si(001) and Ge(001), with zero-point terms added and the lowest of our mechanisms for each, r²SCAN+rVV10 was off by 0.33 eV on average (98% of their mean size), and too low in each. On the same structures the error was 0.26 eV (77%) in HSE06-D3(BJ), 0.21 eV (62%) in rev-vdW-DF2, 0.19 eV (57%) in RPBE. An apparent activation energy of sticking is only a rough measure of the saddle's energy from the gas.", "In 94 random steps of this kind, a second search with two to four times the tries found a path more than 0.1 eV lower, or one with no barrier, in 6, where barriers averaged 1.0 eV. Six slower ones hadn't ended, and neither search can find a mechanism that wasn't among its routes.", "On our structures, mostly of non-metals, VASP's single points repeated 133 of r²SCAN+rVV10's barriers to 0.008 eV on average (1% of their mean size), and 159 reaction energies to 0.012 eV (1%). A finer k-mesh moved such values by under 0.01 eV on average (under 1%), and by 0.17 eV at most.", "Energies are electronic ones, extrapolated to no smearing, with no zero-point, thermal or entropy terms and no spin–orbit coupling. They hold for this slab and coverage, and the slab's size wasn't varied for this case."], "reacting_bonds": {"site_and_mechanism": "SiH₃ goes to a surface Si atom and H to the other", "bonds_to_form": ["Si145–Si12", "H146–Si11"], "bonds_to_break": ["Si145–H146"]}, "outcome": "One saddle was found on the path.", "values": [{"quantity": "barrier", "definition": "The energy of the saddle less that of the adsorbed complex. The path itself starts 0.05 eV above the latter, and no barrier between those two was calculated.", "eV": {"r²SCAN+rVV10": 0.27, "HSE06-D3(BJ)": 0.3, "rev-vdW-DF2": 0.35, "RPBE": 0.35}, "agreement": "The slab's 3 methods with dispersion span 0.08 eV, or 30% of r²SCAN+rVV10's value.", "zero_point_term_to_add_eV": {"r²SCAN+rVV10": -0.01}}, {"quantity": "saddle's energy from the gas", "definition": "The energy of the saddle less that of the reactants apart. It's negative where the saddle lies below the gas's level.", "eV": {"r²SCAN+rVV10": -0.13, "HSE06-D3(BJ)": -0.2, "rev-vdW-DF2": -0.01, "RPBE": 0.37}, "agreement": "The slab's 3 methods with dispersion agree on the sign, and span 0.19 eV, or 146% of r²SCAN+rVV10's value. RPBE, without dispersion, has the opposite sign to r²SCAN+rVV10.", "zero_point_term_to_add_eV": {"r²SCAN+rVV10": 0.02}}, {"quantity": "reverse barrier", "definition": "The energy of the saddle less that of the path's end.", "eV": {"r²SCAN+rVV10": 2.11, "HSE06-D3(BJ)": 2.1, "rev-vdW-DF2": 1.99, "RPBE": 2.02}, "agreement": "The slab's 3 methods with dispersion span 0.12 eV, or 6% of r²SCAN+rVV10's value.", "zero_point_term_to_add_eV": {"r²SCAN+rVV10": -0.03}}, {"quantity": "adsorption energy", "definition": "The energy of the adsorbed complex less that of the reactants apart. It's negative where the gas binds, before it reacts. Only places near the reacting sites were searched.", "eV": {"r²SCAN+rVV10": -0.4, "HSE06-D3(BJ)": -0.5, "rev-vdW-DF2": -0.35, "RPBE": 0.02}, "agreement": "The slab's 3 methods with dispersion agree on the sign, and span 0.15 eV, or 38% of r²SCAN+rVV10's value.", "zero_point_term_to_add_eV": {"r²SCAN+rVV10": 0.04}}, {"quantity": "reaction energy", "definition": "The energy of the path's end less that of the reactants apart. It's negative where the step releases energy. The product is the minimum in which this path ends, and may not be the lowest.", "eV": {"r²SCAN+rVV10": -2.24, "HSE06-D3(BJ)": -2.3, "rev-vdW-DF2": -1.99, "RPBE": -1.65}, "agreement": "The slab's 3 methods with dispersion agree on the sign, and span 0.31 eV, or 14% of r²SCAN+rVV10's value. RPBE, without dispersion, has the same sign as r²SCAN+rVV10.", "zero_point_term_to_add_eV": {"r²SCAN+rVV10": 0.06}}], "rate_constants": {"about": "log₁₀ of rates in s⁻¹ over one saddle at one site, by harmonic transition-state theory. Each takes its method's energies, and r²SCAN+rVV10's quantum vibrations of the atoms that the zero-point terms cover, with those under 50 cm⁻¹ raised to that. The spread is that of the methods with dispersion. It isn't the whole error, since tunnelling, other paths, anharmonic motion and the other atoms' entropy are left out. None is given where a barrier is too low for the theory, or from a molecule that the method binds by under 3kT. They haven't been checked against measurements, and aren't rates of growth or etching.", "tables": [{"of": "From the gas over the saddle. It's for a free site and an ideal gas at 1 Torr, and holds while adsorbed molecules mostly desorb again. None is given where they would mostly fill the site.", "rates": [{"celsius": 400, "log10_per_second": {"r²SCAN+rVV10": 3.2, "HSE06-D3(BJ)": 3.8, "rev-vdW-DF2": 2.3, "RPBE": -0.5}, "spread_in_decades": 1.5}, {"celsius": 600, "log10_per_second": {"r²SCAN+rVV10": 3.2, "HSE06-D3(BJ)": 3.6, "rev-vdW-DF2": 2.5, "RPBE": 0.3}, "spread_in_decades": 1.1}, {"celsius": 800, "log10_per_second": {"r²SCAN+rVV10": 3.2, "HSE06-D3(BJ)": 3.5, "rev-vdW-DF2": 2.6, "RPBE": 0.8}, "spread_in_decades": 0.9}, {"celsius": 1000, "log10_per_second": {"r²SCAN+rVV10": 3.2, "HSE06-D3(BJ)": 3.5, "rev-vdW-DF2": 2.7, "RPBE": 1.2}, "spread_in_decades": 0.8}]}, {"of": "From the adsorbed complex over the saddle. The molecule can desorb instead, so this doesn't rank gases by how readily they react.", "rates": [{"celsius": 400, "log10_per_second": {"r²SCAN+rVV10": 9.9, "HSE06-D3(BJ)": 9.7, "rev-vdW-DF2": 9.3, "RPBE": null}, "spread_in_decades": 0.6}, {"celsius": 600, "log10_per_second": {"r²SCAN+rVV10": 10.3, "HSE06-D3(BJ)": 10.1, "rev-vdW-DF2": 9.9, "RPBE": null}, "spread_in_decades": 0.4}, {"celsius": 800, "log10_per_second": {"r²SCAN+rVV10": 10.6, "HSE06-D3(BJ)": 10.4, "rev-vdW-DF2": 10.2, "RPBE": null}, "spread_in_decades": 0.4}, {"celsius": 1000, "log10_per_second": {"r²SCAN+rVV10": 10.8, "HSE06-D3(BJ)": 10.7, "rev-vdW-DF2": null, "RPBE": null}}]}, {"of": "Backwards from the path's end over the saddle.", "rates": [{"celsius": 400, "log10_per_second": {"r²SCAN+rVV10": -3.1, "HSE06-D3(BJ)": -3.0, "rev-vdW-DF2": -2.2, "RPBE": -2.4}, "spread_in_decades": 0.9}, {"celsius": 600, "log10_per_second": {"r²SCAN+rVV10": 0.5, "HSE06-D3(BJ)": 0.6, "rev-vdW-DF2": 1.2, "RPBE": 1.0}, "spread_in_decades": 0.7}, {"celsius": 800, "log10_per_second": {"r²SCAN+rVV10": 2.8, "HSE06-D3(BJ)": 2.8, "rev-vdW-DF2": 3.3, "RPBE": 3.2}, "spread_in_decades": 0.5}, {"celsius": 1000, "log10_per_second": {"r²SCAN+rVV10": 4.3, "HSE06-D3(BJ)": 4.3, "rev-vdW-DF2": 4.8, "RPBE": 4.7}, "spread_in_decades": 0.5}]}]}, "notes": ["HSE06-D3(BJ)'s values are less sure, since the program warned of the surface before the step, the saddle, the path's end and the adsorbed complex (dispersion reference change)."], "states": {"about": "All of these are r²SCAN+rVV10's, unless a key names another method. An atom's number is its place in the cell, and a bonded neighbour is any atom within about 1.3 times the sum of the covalent radii, which at a saddle can be a mere contact. Energies count from the surface before the step, with any arriving gas far away. An imaginary wavenumber is from DFT's curvature along a direction that the optimiser's model gave, so its size is a lower limit. Stiff vibrations are the harmonic ones above 1300 cm⁻¹, of the atoms around the reacting bonds alone. Bader's charges are left out where their basins were doubtful, and on a slab with covalent bonds between like atoms, where their signs can mislead. Löwdin's are on another scale, and are too positive by the electrons that their orbitals miss, as their mean shows. Atoms' moments are Hirshfeld's. A slab's gap and edges are those of the whole thin slab at its k-points, surface states and underside included, so they aren't the material's own. Those points omit Γ, so they can overstate even the slab's gap, and serve only to compare states. Where a molecule has no bound empty level, its LUMO is a state of its box. The dipole is the whole cell's, and is positive where its positive end is on top.", "in_order": [{"state": "the surface before the step", "is": "a minimum", "bonded_neighbours_Å": {"Si11": "Ga23 2.34, Si27 2.34, Si12 2.35", "Si12": "Si11 2.35, Si28 2.37, Si24 2.37"}, "loewdin_charges_e": {"Si11": 0.22, "Si12": -0.11, "mean of all atoms": 0.04}, "moments_muB": {"cell": 1.0, "Si7": 0.43, "Si12": 0.11}, "gap_eV": {"r²SCAN+rVV10": 0.49, "HSE06-D3(BJ)": 0.77}, "band_edges_from_the_vacuum_eV": {"r²SCAN+rVV10": {"highest_filled": -5.21, "lowest_empty": -4.72}, "HSE06-D3(BJ)": {"highest_filled": -5.34, "lowest_empty": -4.57}}, "dipole_e_Å": -0.22}, {"state": "the arriving gas", "is": "a molecule of SiH₄", "lengths_Å": {"Si145–H146": 1.48}, "stiff_vibrations_per_cm": [2237, 2242, 2243, 2244], "bonded_neighbours_Å": {"Si145": "H148 1.48, H147 1.48, H146 1.48, H149 1.48", "H146": "Si145 1.48"}, "loewdin_charges_e": {"Si145": 0.56, "H146": -0.08, "mean of all atoms": 0.05}, "homo_lumo_gap_eV": {"r²SCAN+rVV10": 8.81, "HSE06-D3(BJ)": 9.0}}, {"state": "the adsorbed complex", "is": "a minimum off the path, the lowest that was found with the gas whole, which may lie at another site", "energy_eV": -0.4, "lengths_Å": {"Si145–H146": 1.48, "H147–Si16": 1.81, "Si145–Si16": 3.07}, "stiff_vibrations_per_cm": [1858, 2235, 2278, 2295], "bonded_neighbours_Å": {"Si16": "H147 1.81, Si28 2.35, Si32 2.35, Si15 2.39", "Si145": "H148 1.47, H149 1.47, H146 1.48, H147 1.55", "H146": "Si145 1.48", "H147": "Si145 1.55, Si16 1.81"}, "loewdin_charges_e": {"Si16": 0.24, "Si145": 0.66, "H146": -0.05, "H147": -0.09, "mean of all atoms": 0.04}, "moments_muB": {"cell": 1.0, "Si7": 0.4}, "gap_eV": {"r²SCAN+rVV10": 0.49, "HSE06-D3(BJ)": 0.76}, "dipole_e_Å": 0.16, "other_bonds_since_the_reactants": "Si16–H147 formed"}, {"state": "the path's start", "is": "a minimum", "energy_eV": -0.34, "lengths_Å": {"Si145–Si12": 3.64, "H146–Si11": 1.82, "Si145–H146": 1.55}}, {"state": "the saddle", "is": "a saddle", "energy_eV": -0.13, "lengths_Å": {"Si145–Si12": 2.78, "H146–Si11": 1.58, "Si145–H146": 1.76}, "angles_deg": {"H146–Si145–Si12": 83, "Si145–H146–Si11": 107}, "imaginary_wavenumber_per_cm": 188, "stiff_vibrations_per_cm": [1778, 2148, 2164, 2246], "bonded_neighbours_Å": {"Si11": "H146 1.58, Si27 2.34, Si12 2.40, Si145 2.68, Ga23 2.41", "Si12": "Si28 2.36, Si24 2.38, Si11 2.40, Si145 2.78", "Si145": "H148 1.48, H149 1.49, H147 1.49, H146 1.76, Si11 2.68, Si12 2.78", "H146": "Si11 1.58, Si145 1.76"}, "loewdin_charges_e": {"Si11": 0.18, "Si12": -0.14, "Si145": 0.61, "H146": -0.02, "mean of all atoms": 0.04}, "moments_muB": {"cell": 1.0, "Si7": 0.36, "Si8": 0.16}, "gap_eV": {"r²SCAN+rVV10": 0.5, "HSE06-D3(BJ)": 0.78}, "dipole_e_Å": -0.03}, {"state": "the path's end", "is": "a minimum", "energy_eV": -2.24, "lengths_Å": {"Si145–Si12": 2.34, "H146–Si11": 1.49, "Si145–H146": 3.99}, "stiff_vibrations_per_cm": [2158, 2184, 2208, 2217], "bonded_neighbours_Å": {"Si11": "H146 1.49, Si27 2.35, Si12 2.40, Ga23 2.37", "Si12": "Si145 2.34, Si28 2.35, Si24 2.37, Si11 2.40", "Si145": "H148 1.48, H147 1.49, H149 1.49, Si12 2.34", "H146": "Si11 1.49"}, "loewdin_charges_e": {"Si11": 0.15, "Si12": 0.02, "Si145": 0.42, "H146": -0.04, "mean of all atoms": 0.04}, "moments_muB": {"cell": 1.0, "Si8": 0.5}, "gap_eV": {"r²SCAN+rVV10": 0.62, "HSE06-D3(BJ)": 0.97}, "dipole_e_Å": -0.17}]}, "structures": {"about": "Positions in Å of the reacting groups and the atoms that hold them, with the vacuum along +z. The slab is periodic in its plane, so two bonded atoms may be printed a cell apart. The minima and saddles are r²SCAN+rVV10's.", "the path's start": "Si11 8.65 7.76 14.76; Si12 10.98 7.75 15.30; Ga23 7.64 5.80 13.90; Si24 11.47 5.93 13.83; Si27 7.84 9.73 13.78; Si28 11.44 9.52 13.79; Si145 8.38 8.18 17.81; H146 7.84 8.08 16.36; H147 7.15 8.45 18.59; H148 8.95 6.85 18.12; H149 9.36 9.27 17.87", "the saddle": "Si11 8.60 7.79 14.85; Si12 10.97 7.72 15.21; Ga23 7.67 5.81 13.86; Si24 11.47 5.87 13.80; Si27 7.83 9.75 13.80; Si28 11.44 9.54 13.79; Si145 9.34 8.50 17.32; H146 8.08 7.77 16.34; H147 8.15 9.12 17.98; H148 9.75 7.33 18.11; H149 10.31 9.63 17.22", "the path's end": "Si11 8.46 7.87 15.11; Si12 10.85 7.74 15.03; Ga23 7.59 5.99 13.96; Si24 11.48 5.83 13.78; Si27 7.84 9.74 13.84; Si28 11.44 9.60 13.73; Si145 11.97 7.82 17.08; H146 8.02 7.96 16.54; H147 11.65 9.09 17.78; H148 11.61 6.67 17.94; H149 13.44 7.78 16.81"}, "run_times": ["relaxations with the learned potential PET-MAD and D3(BJ) (144 atoms): 55 s on 8 vCPUs (AMD EPYC).", "r²SCAN+rVV10 relaxation in our DFT code, with the learned potential PET-MAD choosing the steps, 5 runs (144 to 149 atoms): 223 to 483 s each on 16 vCPUs (AMD EPYC).", "r²SCAN+rVV10 single point in our DFT code, with a search for lower electronic states, 8 runs (144 to 149 atoms): 172 to 537 s each on 16 vCPUs (AMD EPYC, Intel Xeon).", "search for the step's paths with the learned potential PET-MAD and D3(BJ), 2 runs (149 to 163 atoms): 881 to 1,996 s each on 16 vCPUs (Intel Xeon).", "r²SCAN+rVV10 relaxation of a molecule in our DFT code, with the learned potential PET-MAD choosing the steps (5 atoms): 19 s on 8 vCPUs (AMD EPYC).", "r²SCAN+rVV10 single point of a molecule in our DFT code, with a search for lower electronic states (5 atoms): 20 s on 8 vCPUs (AMD EPYC).", "r²SCAN+rVV10 search for saddles and their ends in our DFT code, with the learned potential PET-MAD choosing the steps (149 atoms): 2,937 s on 16 vCPUs (AMD EPYC).", "rev-vdW-DF2 single point of a molecule in our DFT code, with a search for lower electronic states (5 atoms): 10 s on 8 vCPUs (AMD EPYC).", "RPBE single point of a molecule in our DFT code, with a search for lower electronic states (5 atoms): 6 s on 8 vCPUs (AMD EPYC).", "HSE06-D3(BJ) single point of a molecule in our DFT code, with a search for lower electronic states (5 atoms): 15 s on 8 vCPUs (AMD EPYC).", "rev-vdW-DF2 single point in our DFT code, with a search for lower electronic states (144 atoms): 128 s on 16 vCPUs (AMD EPYC).", "RPBE single point in our DFT code, with a search for lower electronic states (144 atoms): 96 s on 16 vCPUs (AMD EPYC).", "HSE06-D3(BJ) single point in our DFT code, with a search for lower electronic states (144 atoms): 19 s on one H200.", "rev-vdW-DF2 single points on 3 structures in our DFT code, with a search for lower electronic states (149 atoms): 418 s on 16 vCPUs (AMD EPYC).", "RPBE single points on 3 structures in our DFT code, with a search for lower electronic states (149 atoms): 375 s on 16 vCPUs (AMD EPYC).", "HSE06-D3(BJ) single points on 3 structures in our DFT code, with a search for lower electronic states (149 atoms): 56 s on one H200.", "r²SCAN+rVV10 force constants by finite differences in our DFT code, 4 runs (144 to 149 atoms): 1,228 to 3,056 s each on 16 vCPUs (AMD EPYC, Intel Xeon).", "r²SCAN+rVV10 force constants by finite differences in our DFT code (5 atoms): 48 s on 8 vCPUs (AMD EPYC)."]}